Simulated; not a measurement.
{"fragment": "NiCp(NO)", "formula": "NiC5H5NO", "covered_by": "CH3CH(CH2)CH3*, 2 in the cell, or 2.1 a nm²", "abbreviations": {"CH3CH(CH2)CH3": "isobutyl, C4H9", "Cp": "cyclopentadienyl, C5H5"}, "face": "NiAl(110)", "about": "Part of a network of reactions for the thermal atomic layer deposition of NiAl on itself. The slab was cut from the crystal at rev-vdW-DF2's lattice (a = 2.881 Å), and is 6.2 Å thick, with its lowest 50% of atoms held and Al and Ni outermost. In rev-vdW-DF2 it had the lowest surface energy of 8 endings of 5 low-index faces that aren't polar, each in its smallest cell, at chemical potentials midway between those of the film's equilibria with its two neighbouring solids. In rev-vdW-DF2's tests of this slab with Cl, CO and an adatom, a finer k-mesh than the energies' moved an energy of adsorption by up to 0.02 eV (1.2%), a wider cell (where the site was the same) by 0.01 eV (1.1%), and more held layers by 0.04 eV (2.9%), where the percentages are of those energies' mean size.", "method": "Plane-wave PAW DFT in our DFT code. rev-vdW-DF2 made the structures and vibrations, from starts that learned potentials proposed, and r²SCAN+rVV10, optB88-vdW and RPBE are single points on those structures. optB88-vdW is close kin to rev-vdW-DF2, so their agreement shows little. RPBE has no dispersion, so it binds large fragments too weakly, to the slab and to each other. A star marks what is adsorbed. Energies are electronic, with no zero-point energy unless they say so. PET-MAD ran with D3 dispersion. The slab is Al32Ni32, with its lowest 32 atoms held, in a cell of 0.94 nm² by 25 Å, with a dipole correction. Its k-mesh is 2×2 shifted for structures and 3×3 for energies, which are extrapolated from a Gaussian smearing of 0.2 eV. Each energy had a search for lower electronic states. rev-vdW-DF2's also tested for a magnet, and the other methods have spin only where it found one. In a bond or a structure the slab's atoms are marked (s) and the layer's (l), and z is from the slab's highest atom under the layer alone. Atoms count as bonded within 1.22 times the sum of their covalent radii plus 0.1 Å, and hollows of different stacking aren't told apart. Wavenumbers are with the slab held still, so by the reduced mass the stretch of a bond to one of its atoms is too low, by up to about half where that atom is much the lighter. The layer is held still too, so the stretch of a heavy atom's bond to one of its light atoms can be several times too low. The layer's copies are spectators, and whatever the equation names is added to them. Every structure has that same count, which stay whole on the slab but are arranged anew, and its energy is taken against the layer alone, as its own search arranged it, which needn't be the lowest way. What is added can squeeze the spectators into the rest of a small cell, which can cost more than on a wide face at this coverage. Only a metal atom that is added, bare or in a complex, may bond to spectators, and not if one of its ligands is their like. Any other bond to one counts as another species, and so as another step. Whether such a layer would form, or last at a process's temperature, isn't tested here.", "the_layer_alone_in_rev-vdW-DF2": {"copies_by_their_bonds": {"C to 1 Al": 2}}, "known_errors": ["Against 9 binding energies of H, O and small molecules on Ru, Rh and Ir, derived from measurements, the mean absolute error was 0.33 eV (29% of the mean size) in rev-vdW-DF2, 0.49 (43%) in r²SCAN+rVV10, 0.33 (29%) in optB88-vdW and 0.29 (25%) in RPBE. In rev-vdW-DF2, all of them were too strong. RPBE's error is mostly that of NH₃ and two alkanes, which it binds too weakly or not at all. In rev-vdW-DF2, 7 differences between them of over 0.2 eV (0.61 on average) were 25% off, and 100% had the right sign. So rev-vdW-DF2 missed our pass mark (0.2 eV and 25%, with differences under 50% off and 85% right in sign). Trends between faces are barely tested. No measured case had a halogen, a precursor or a large ligand, or was on Mo or a compound.", "In all 26 whole reactions that were checked against tabulated enthalpies (of metal halides, carbonyls and RuO₄), all four methods put the way from the gaseous precursor to the film too far uphill, by a mean 1.6 to 1.9 eV a molecule (47% to 57% of the mean size). Their spread doesn't show this error, and how it's shared among the steps is unknown.", "That check is of clean faces. Among spectators only two values were checked, water's binding among O on Ru and CO's barrier to burning among O on Rh (with 0.44 of a layer, against the measured 0.5), and the mean absolute error was 0.18 eV (20% of the mean size) in rev-vdW-DF2, 0.33 (37%) in r²SCAN+rVV10, 0.18 (21%) in optB88-vdW and 0.27 (30%) in RPBE. These are too few for a pass.", "A lower arrangement may exist. A fragment that is no step's reactant has seldom had such a start.", "Of 161 random states and tops on covered faces, a search twice as long from another seed found one lower by over 0.1 eV for 29 (18%), by 1.12 eV at most, and only a higher one for 25. It found one for 1 of the 2 that had none.", "In 14 random cases with no spin in the narrower cells, VASP's r²SCAN+rVV10 gave the saddles' heights over their two ends within 0.008 eV of this program's on average (1.0% of their mean size), and 0.04 eV at worst."], "search": "The learned potential PET-MAD relaxed 56 starts, and then 32 changes to the lowest. The starts brought the free molecule down onto the layer or into a hole in it, or took its poses from the clean face, so a lower form may lie behind a barrier. Another learned potential relaxed the lowest again. DFT relaxed 6 of the proposed structures.", "reaction": "NiCp(NO)(g) → NiCp(NO)*", "its_energy_eV": {"covered": {"rev-vdW-DF2": -2.31, "r²SCAN+rVV10": -2.82, "optB88-vdW": -2.47, "RPBE": -0.25, "range": "2.57 eV, 131% of their mean size (0.51 eV without RPBE)", "signs": "agree"}, "clean": {"rev-vdW-DF2": -2.1, "r²SCAN+rVV10": -2.5, "optB88-vdW": -2.23, "RPBE": -0.57}}, "rise_from_the_clean_face_eV": {"rev-vdW-DF2": -0.21, "r²SCAN+rVV10": -0.32, "optB88-vdW": -0.24, "RPBE": 0.32, "range": "0.64 eV, 235% of their mean size (0.11 eV without RPBE)", "signs": "differ, but only by RPBE's"}, "entrance": "PET-MAD pressed the molecule through the layer onto the slab and lifted it off in several ways, and DFT relaxed only the highest point of the lowest one or two, with the height of its centre held and springs that keep its bonds from stretching far, which can raise it. A point whose layer then moved by over 0.8 Å is passed over, so the easiest way in may be lower. It lay 6.2 Å from the slab, and at -0.13 eV against the free molecule in rev-vdW-DF2. So no clear barrier over the gas was seen, but the potential may hide one further in. The layer moved by up to 0.7 Å in that relaxation, so a point further in may lie higher.", "in_rev-vdW-DF2": {"bonded": "Ni to 1 Al and 2 Ni; N to 2 Al and 1 Ni; O to 1 Al", "bonded_on_the_clean_face": "Ni to 1 Al and 2 Ni; N to 2 Al and 1 Ni; O to 1 Al", "bonds_to_the_slab_Å": {"Ni1–Ni(s)": [2.45, 2.63], "Ni1–Al(s)": [2.56], "N12–Ni(s)": [1.88], "N12–Al(s)": [1.89, 2.41], "O13–Al(s)": [1.85]}, "own_bonds_Å": {"Ni1–C2": 2.13, "Ni1–C4": 2.11, "C2–C4": 1.44, "Ni1–C6": 2.11, "C4–C6": 1.42, "Ni1–C8": 2.12, "C6–C8": 1.44, "Ni1–C10": 2.17, "C2–C10": 1.42, "C8–C10": 1.43, "Ni1–N12": 1.85, "N12–O13": 1.43}, "bader_charge_e": -1.67, "bader_charges_e": {"Ni1": 0.29, "C2": -0.09, "C4": -0.1, "C6": -0.1, "C8": -0.15, "C10": -0.09, "N12": -0.86, "O13": -0.88}, "work_function_eV": {"the_layer_alone": 4.45, "with_it": 4.08}, "to_the_nearest_spectators_Å": ["H3–H(l) 2.28", "O13–H(l) 2.53"], "structure_Å": "Ni1 0.00 0.00 1.65; C2 -0.15 -0.44 3.73; H3 -0.11 -1.46 4.12; C4 1.00 0.39 3.46; H5 2.04 0.12 3.64; C6 0.53 1.61 2.91; H7 1.15 2.45 2.59; C8 -0.90 1.52 2.81; H9 -1.56 2.32 2.45; C10 -1.32 0.27 3.36; H11 -2.34 -0.09 3.42; N12 0.66 -1.56 0.91; O13 0.41 -2.85 1.47; Al(s) -1.40 1.12 -0.18; Ni(s) -0.59 -1.16 -0.43; Ni(s) 1.16 1.13 -0.42; Al(s) 2.10 -1.25 -0.29; Al(s) 0.37 -3.69 -0.18; H(l) -1.15 -3.41 3.58; H(l) 2.16 -2.69 3.29"}, "run_times": ["a search for a fragment's layers with the learned potential PET-MAD (168 atoms): 4,151 s on 16 vCPUs (AMD EPYC).", "anneals by molecular dynamics, and relaxations with a learned potential, and not DFT (90 atoms): 114 s on one shared H100.", "relaxations with a learned potential, and not DFT, 2 runs (90 to 103 atoms): 2 s each on one shared H100.", "rev-vdW-DF2 relaxation of a slab in our DFT code, 11 runs (90 to 103 atoms): 91 to 610 s each on 16 vCPUs (AMD EPYC, Intel Xeon).", "rev-vdW-DF2 single point on a slab in our DFT code, with a search for lower electronic states, 6 runs (90 to 103 atoms): 18 to 568 s each on 16 vCPUs (AMD EPYC, Intel Xeon).", "a search for a fragment's poses with the learned potential PET-MAD (77 atoms): 997 s on 16 vCPUs (AMD EPYC).", "a search for a fragment's poses among spectators with the learned potential PET-MAD (103 atoms): 958 s on 16 vCPUs (AMD EPYC).", "r²SCAN+rVV10 single point on a slab in our DFT code, with a search for lower electronic states, 4 runs (90 to 103 atoms): 124 to 496 s each on 16 vCPUs (AMD EPYC, Intel Xeon).", "optB88-vdW single point on a slab in our DFT code, with a search for lower electronic states, 4 runs (90 to 103 atoms): 52 to 71 s each on 16 vCPUs (AMD EPYC, Intel Xeon).", "RPBE single point on a slab in our DFT code, with a search for lower electronic states, 4 runs (90 to 103 atoms): 25 to 66 s each on 16 vCPUs (AMD EPYC, Intel Xeon).", "rev-vdW-DF2 force constants of an adsorbate by finite differences in our DFT code, 3 runs (103 atoms): 325 to 606 s each on 16 vCPUs (AMD EPYC, Intel Xeon).", "rev-vdW-DF2 relaxation with a molecule's height held in our DFT code, with the learned potential PET-MAD choosing the steps, 2 runs (103 atoms): 188 to 233 s each on 16 vCPUs (AMD EPYC, Intel Xeon)."]}